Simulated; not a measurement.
{"formula": "Bi6IrO12", "space_group": "R-3", "property": "surface energy and band edges", "of": {"face": "(1 0 -1 1)", "termination": "half a plane of BiO, with half a plane of O at 0.17 Å, half a plane of O at 0.83 Å, half a plane of BiO at 1.00 Å and BiO at 1.85 Å beneath it as cut"}, "method": {"name": "r²SCAN on a slab, with HSE06 for the band edges that are marked so", "program": "dft", "known_error": "Magnets with a gap are untested, and on ten faces of other crystals ionisation energies were on average 0.8 eV too low in r²SCAN and 0.4 eV off in HSE06, and up to 1.7 and 1.1 too low."}, "notes": ["The slab was started in the crystal's magnetic order, and no other was tried at the face.", "The band edges are the crystal's own, and leave out the face's states in the gap.", "The moments are sizes, for each element's outermost atoms, however deep those lie. Each is within a sphere whose radius is about 0.4 of its atom's shortest bond, so a change in that bond at the face changes the value by that alone.", "The cut isn't flat, but goes round some atoms.", "The cut breaks 15.7 Bi–O (2.17 to 2.64 Å) bonds per nm², besides 4.5 Bi–O (2.78 to 2.85 Å) contacts, for the two new faces together.", "The slab's atoms weren't shaken in DFT, so any distortion that orders the orbitals at the face may have been missed. In our tests with a U on six faces whose ions have a choice of orbitals, shaking lowered two surface energies, by 12 and 23%.", "The slab is bare and stoichiometric. A learned potential (PET-OMat) chose its cut and starting positions, from which r²SCAN relaxed it, with its middle held. A reconstruction may have been missed.", "The remaining notes are on the crystal's structure and ground state.", "With spin–orbit coupling a gap in r²SCAN is usually too narrow, so it needn't be nearer the real one than the gap without.", "The magnetic orders were compared without spin–orbit coupling, which is strong on Ir, and can change which is lowest.", "r²SCAN can choose the wrong magnetic order, or give one to a crystal that really has none."], "caution": "Some of these results are doubtful; see the notes after them.", "values": {"surface_energy_J_per_m2": 0.56, "ionisation_energy_eV": 5.11, "electron_affinity_eV": 4.48, "ionisation_energy_hse06_eV": 5.74, "electron_affinity_hse06_eV": 4.26, "gap_at_face_eV": 0.24, "filled_surface_states_above_valence_top_eV": 0.19, "empty_surface_states_below_conduction_bottom_eV": 0.2, "tensile_surface_stress_averaged_over_directions_N_per_m": 1.2, "outer_atoms_move_out_from_slab_middle_A": {"O": -0.24, "Bi": -0.08}, "moment_within_spheres_of_topmost_atoms_μB": {"Ir": 0.67}, "their_moment_within_spheres_in_the_crystal_μB": {"Ir": 1.01}}, "structure": {"cell": {"a": 10.344, "c": 9.329}, "sites": [["Bi", "18f", 0.0484, 0.2416, 0.6583], ["Ir", "3a", 0, 0, 0], ["O", "18f", 0.0399, 0.2027, 0.3888], ["O", "18f", 0.0452, 0.1748, 0.8856]], "relaxed_in": "r²SCAN", "starting_structure": "a calculated one from the Alexandria database", "slab": {"atoms": 114, "thickness_A": 19.4, "surface_cell": {"a": 8.62, "b": 10.34, "gamma": 90.0}}}, "ground_state": {"method": "r²SCAN", "program": "dft", "energy_above_hull_meV_per_atom": 17, "magnetic_order": "antiferromagnetic"}, "notes_on_the_results": {"notes": ["The surface stress isn't converged with thickness: a thinner slab gives 1.4 N/m.", "The values leave out spin–orbit coupling, which takes the crystal's gap from 0.63 to 0.50 eV, and can move both band edges.", "The remaining notes are on the crystal's structure and ground state.", "The ground state's band edges weren't searched for again with spin–orbit coupling, so its gap with that may be too wide.", "Without a U, the gap in r²SCAN of a compound with moments on an open d shell can be several times too narrow."]}, "run_times": {"this_property": ["The learned potential PET-OMat, first guess at the structure, which DFT may not use (38 atoms): 10 s on 4 vCPUs (AMD EPYC).", "The learned potential PET-OMat, screening and relaxations of candidate slabs, 4 runs: from 79 s (at most 96 atoms, 1 face) to 14 min (at most 200 atoms, 9 faces) on 16 vCPUs, summing to 22 min.", "r²SCAN relaxation in a fixed cell, 7 runs (spin-polarised, cell with vacuum): from 2.4 min (76 atoms, 9 k-points, 8 steps) to 8.1 min (114 atoms, 9 k-points, 7 steps) on 16 vCPUs (AMD EPYC), summing to 32 min.", "r²SCAN single point, 10 runs (spin-polarised): from 16 s (38 atoms, 54 k-points) to 5.1 min (114 atoms, 12 k-points, cell with vacuum) on 16 vCPUs (AMD EPYC), summing to 20 min.", "r²SCAN single point with band energies, 4 runs (spin-polarised): from 10 s (38 atoms, 3×3×3 k-mesh, bands at 1 k-point) to 9.8 min (152 atoms, 12 k-points, bands at 17 k-points, cell with vacuum) on 16 vCPUs (AMD EPYC), summing to 19 min.", "HSE06 single point with band energies (38 atoms, 3×3×3 k-mesh, bands at 3 k-points, spin-polarised): 98 s on 32 vCPUs (AMD EPYC).", "HSE06 single point, 2 runs (4 k-points, spin-polarised, cell with vacuum): 7.6 min (76 atoms) and 15 min (114 atoms) on 16 vCPUs (AMD EPYC).", "Together these used 31 vCPU-hours.", "These runs were for 3 cuts of its faces together."]}}